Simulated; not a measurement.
{"formula": "ZrO2", "space_group": "Pbca", "property": "large polarons", "method": {"name": "r²SCAN, by Fröhlich's model and Feynman's solution of it, from the band masses, the Born charges and the vibrations at Γ", "program": "dft", "known_error": "In our tests on six simple semiconductors and halides, the electrons' coupling lay within 20% of the value that follows from measurements in five (listed by Devreese, arXiv:cond-mat/0004497) and was half of it in CuCl (whose measured phonon we took from memory), and holes, edges of d or f bands and compounds of Pb, Bi or Po weren't tested."}, "notes": ["Masses are in electron masses, at the polar phonons' energy from each band edge, and α is the Fröhlich coupling. The model leaves out short-range forces, which can trap a carrier whatever its α.", "The remaining notes are on the crystal's structure and ground state.", "A crystal with this formula and space group has been made, but this one began from another, predicted structure, and needn't have the same arrangement of atoms.", "The gap in r²SCAN is typically 20 to 30% too narrow, by our tests."], "structure": {"cell": {"a": 5.206, "b": 5.327, "c": 10.224}, "sites": [["Zr", "8c", 0.0413, 0.1583, 0.1381], ["O", "8c", 0.1721, 0.6636, 0.5322], ["O", "8c", 0.2481, 0.5877, 0.7751]], "relaxed_in": "r²SCAN", "starting_structure": "a calculated one from the Alexandria database"}, "values": {"electron_frohlich_coupling": 2.87, "electron_polaron_binding_meV": 250, "electron_polaron_mass_m_e": 4.2, "hole_frohlich_coupling": 3.65, "hole_polaron_binding_meV": 322, "hole_polaron_mass_m_e": null, "mean_longitudinal_polar_phonon_meV": 84}, "ground_state": {"method": "r²SCAN", "program": "dft", "energy_above_hull_meV_per_atom": 9, "magnetic_order": "none"}, "notes_on_the_results": {"notes": ["ε∞ is 4.88 and ε₀ is 20.7, and 1/ε∞ − 1/ε₀, as a mean over directions, is 0.157. The longitudinal polar modes that screen most lie between 70 and 97 meV.", "Electrons, at Γ: the conductivity mass is 2.2, and α uses ⟨√m⟩² = 2.0. Summed over the polar modes, α is 2.87, and with a mean phonon of 84 meV the length √(ħ/2mω) is 4.7 Å. The polaron is bound by 250 meV, and its mass is 4.2. With the band's anisotropy, the coupling adds to the polaron's mass, to first order, as α = 3.20 would in a round band. By direction and band, the masses run from about 1.2 to 4.7 or more, so one mass stands for them only roughly. So heavy a carrier, with so short a length, may really be a small polaron, which this model doesn't describe.", "Holes, at Γ: the conductivity mass is 2.9, and α uses ⟨√m⟩² = 3.3. Summed over the polar modes, α is 3.65, and with a mean phonon of 84 meV the length √(ħ/2mω) is 3.7 Å. The polaron is bound by 322 meV, and its mass is 7.3. With the band's anisotropy, the coupling adds to the polaron's mass, to first order, as α = 4.16 would in a round band. By direction and band, the masses run from about 2.0 to 11 or more, so one mass stands for them only roughly. So heavy a carrier, with so short a length, may really be a small polaron, which this model doesn't describe. The band is no ellipsoid, and by a rough estimate its warping could change the polaron's mass by over a fifth. So the polaron's mass counts as no value.", "Each band within 0.12 eV of an edge is calculated out to 0.4 Å⁻¹ from it, and interpolated smoothly between the calculated directions. The conductivity mass is from the carriers' mean squared speed in those bands, by Boltzmann's weights. Their kT is set to two fifths of the phonons' energy, so that a parabolic band's current would be carried at that energy.", "For the coupling and the range of masses, a band is taken as a parabola in each direction, which understates α and the polaron's mass where it flattens further out. Where it doesn't reach the phonons' energy, the parabola is fitted where it comes nearest to that, and is rough. In the coupling, a split-off band counts by its Boltzmann factor at 300 K, or is left out if it's over 0.04 eV away and flat in some direction. A polaron's mass is the conductivity mass times the factor that Feynman's whole solution gives for the ellipsoid that best fits its band.", "The remaining notes are on the crystal's structure and ground state.", "The crystal lies 9 meV per atom above another structure of this formula, a measured one (COD 2300296) in space group P2_1/c."]}, "run_times": {"this_property": ["r²SCAN DFPT Γ-point phonons, permittivity and Born charges with their ground state (24 atoms, 36 k-points, further k-points of its own for the field's response): 42 s on 16 vCPUs (AMD EPYC).", "r²SCAN single point with band energies (24 atoms, 36 k-points, bands at 56 k-points): 9 s on 16 vCPUs (AMD EPYC).", "Together these used 14 vCPU-minutes."]}}